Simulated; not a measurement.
{"formula": "CsYO2", "space_group": "P6_3/mmc", "property": "electric field gradients and quadrupole couplings", "method": {"name": "r²SCAN", "program": "dft", "known_error": "In our tests on 74 crystals, 83 quadrupole couplings of various elements lay typically 10% from the measured ones, and within 25% four times in five, though small ones can be far off."}, "notes": ["The gradients are for atoms at rest. Vzz is the tensor's principal value of largest size. A coupling is the size of eQVzz/h, for the isotope's tabulated quadrupole moment Q (Stone, IAEA, INDC(NDS)-0833, 2021).", "The remaining notes are on the crystal's structure and ground state.", "The gap in r²SCAN is typically 20 to 30% too narrow, by our tests."], "values": {"sites": {"Cs": {"Vzz_1e21_V_per_m2": -24.7, "asymmetry": 0.0, "isotope": "133Cs", "quadrupole_coupling_size_MHz": 2.05, "highest_NQR_line_MHz": 0.439}, "Y": {"Vzz_1e21_V_per_m2": 10.1, "asymmetry": 0.0}, "O": {"Vzz_1e21_V_per_m2": 0.088, "asymmetry": 0.0, "Vzz_axis": "along c", "isotope": "17O", "quadrupole_coupling_size_MHz": 0.054, "highest_NQR_line_MHz": 0.016}}}, "structure": {"cell": {"a": 3.534, "c": 13.655}, "sites": [["Cs", "2c", "1/3", "2/3", 0.25], ["Y", "2a", 0, 0, 0], ["O", "4f", "1/3", "2/3", 0.5823]], "relaxed_in": "r²SCAN", "starting_structure": "a calculated one from the Materials Project"}, "ground_state": {"method": "r²SCAN", "program": "dft", "energy_above_hull_meV_per_atom": 0, "magnetic_order": "none"}, "notes_on_the_results": {"notes": ["By Löwdin's projections, O's p orbital along the axis of Vzz holds 1.66 electrons, and the two across it 1.67 each on average. These counts move charge from anions to cations, so they compare only between sites with like neighbours, and to about 0.03 electron. In our tests an imbalance of under 0.2 electron followed the gradient poorly."]}, "run_times": {"this_property": ["r²SCAN single point with electric field gradients (8 atoms, 363 k-points): 12 s on 4 vCPUs (Intel Xeon).", "r²SCAN single point (8 atoms, 363 k-points): 8 s on 4 vCPUs (Intel Xeon).", "Together these used 80 vCPU-seconds."]}}